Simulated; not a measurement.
{"formula": "Mg(HSeO3)2", "space_group": "P2_1/c", "property": "Seebeck coefficient against doping and temperature", "of": {"carriers": "electrons"}, "method": {"name": "Boltzmann equation at a constant relaxation time, on HSE06's bands with spin–orbit coupling, as our own script fitted them to its levels and r²SCAN's", "program": "The DFT code and BoltzTraP2 26.3.1", "known_error": "In our only tests with gaps over 1 eV in r²SCAN, on three oxides and TiCoSb, whose gaps reach 2.2 eV, it fell short of all 14 measured coefficients, typically by a third. Our checks add no k-points between the lines that a note describes, so a value can occasionally be off by several times what they show, above all where many bands cross near an edge, as in a supercell."}, "notes": ["Each mass is that of one parabolic band with as many electrons and the same conductivity or Seebeck coefficient.", "The values without an axis are for grains of all orientations side by side. In so low a symmetry the axes are the conductivity's principal ones, which are found anew at each doping and temperature.", "While one sign of carrier conducts, the coefficient depends on how the relaxation time changes with energy, and not on its length. The second set of values has scattering in proportion to the density of states, which in doped crystals missed measurements by more, nearly always falling short, and sometimes had the wrong sign.", "The highest power factor is sought among the dopings of 10¹⁷ to 10²¹ per cm³ that give the coefficient the carriers' own sign, and leave the Fermi level within 0.5 eV of the gap.", "Doping only moves the Fermi level in the static crystal's bands, which is crude at 10²¹ per cm³. Phonon drag and polarons are left out, and whether the crystal can be so doped or so heated isn't calculated.", "The remaining notes are on the crystal's structure and ground state.", "The gap in r²SCAN is typically 20 to 30% too narrow, by our tests."], "structure": {"cell": {"a": 5.575, "b": 5.26, "c": 10.551, "beta": 120.91}, "sites": [["Mg", "2a", 0, 0, 0], ["H", "4e", 0.2965, 0.0394, 0.5273], ["Se", "4e", 0.3226, 0.6825, 0.3349], ["O", "4e", 0.1747, 0.5751, 0.7203], ["O", "4e", 0.2572, 0.7474, 0.4714], ["O", "4e", 0.314, 0.2166, 0.5675]], "relaxed_in": "r²SCAN", "starting_structure": "a measured one from the Crystallography Open Database"}, "values": {"net_doping_per_cm3": [1e+18, 1e+19, 1e+20, 1e+21], "seebeck_coefficient_microvolt_per_K": {"300 K": [-577, -380, -194, -66], "600 K": [-678, -480, -286, -119], "900 K": [-735, -537, -341, -159]}, "seebeck_coefficient_with_scattering_by_density_of_states_microvolt_per_K": {"300 K": [-522, -326, -142, -16], "600 K": [-609, -411, -217, -53], "900 K": [-664, -466, -270, -92]}, "seebeck_coefficient_by_axis_microvolt_per_K": {"best conducting": {"300 K": [-577, -380, -193, -61], "600 K": [-671, -473, -278, -103], "900 K": [-720, -522, -325, -138]}, "second": {"300 K": [-580, -383, -198, -83], "600 K": [-700, -502, -309, -151], "900 K": [-767, -569, -373, -192]}, "third": {"300 K": [-575, -377, -190, -49], "600 K": [-662, -464, -269, -94], "900 K": [-711, -513, -316, -130]}}, "conductivity_over_relaxation_time_1e18_per_ohm_m_s": {"300 K": [0.015, 0.15, 1.5, 12], "600 K": [0.013, 0.13, 1.3, 11], "900 K": [0.011, 0.11, 1.1, 9.2]}, "conductivity_over_relaxation_time_by_axis_1e18_per_ohm_m_s": {"best conducting": {"300 K": [0.023, 0.23, 2.3, 19], "600 K": [0.02, 0.2, 1.9, 15], "900 K": [0.015, 0.15, 1.5, 12]}, "second": {"300 K": [0.013, 0.13, 1.3, 12], "600 K": [0.012, 0.12, 1.2, 12], "900 K": [0.012, 0.12, 1.2, 11]}, "third": {"300 K": [0.0091, 0.091, 0.89, 6.5], "600 K": [0.0074, 0.074, 0.71, 5.3], "900 K": [0.0055, 0.055, 0.54, 4.2]}}, "fermi_level_above_the_conduction_band_bottom_eV": {"300 K": [-0.11, -0.05, 0.02, 0.16], "600 K": [-0.28, -0.16, -0.03, 0.13], "900 K": [-0.48, -0.3, -0.12, 0.1]}, "conductivity_mass_in_electron_masses": {"300 K": [1.9, 1.9, 1.9, 2.3], "600 K": [2.1, 2.2, 2.2, 2.6], "900 K": [2.6, 2.6, 2.6, 3.1]}, "seebeck_mass_in_electron_masses": {"300 K": [1.9, 1.9, 2.0, 2.3], "600 K": [2.1, 2.1, 2.1, 2.2], "900 K": [2.2, 2.2, 2.2, 2.2]}, "highest_power_factor_over_relaxation_time_1e10_W_per_m_K2_s": {"300 K": 6.3, "600 K": 16, "900 K": 23}, "doping_at_that_power_factor_per_cm3": {"300 K": 4e+20, "600 K": 6e+20, "900 K": 9e+20}, "seebeck_coefficient_at_that_power_factor_microvolt_per_K": {"300 K": -111, "600 K": -151, "900 K": -167}, "gap_of_these_bands_eV": 5.94}, "ground_state": {"method": "r²SCAN", "program": "dft", "energy_above_hull_meV_per_atom": 0, "magnetic_order": "none"}, "notes_on_the_results": {"notes": ["The bands are r²SCAN's, corrected by a fit to HSE06's own levels at 38 k-points. Near the edges the fit misses a point that is left out of it by about 2 meV, on average.", "The bands have a gap of 5.94 eV, against a gap of 4.88 eV in r²SCAN with spin–orbit coupling.", "Within 0.3 eV of their bottom, the conduction bands have minima at the zone-boundary point k = (0.5, 0, 0) (one valley), at Γ (one valley, 0.12 eV higher), at the zone-boundary point k = (0.5, 0, −0.5) (one valley, 0.19 eV higher) and at a point near k = (0.17, 0, −0.52) (2 valleys, 0.29 eV higher). Here k is in the reciprocal axes of the conventional cell. Valleys with a barrier of under 15 meV between them count as one. Where two bands cross, the interpolation can make the crossing look like a valley.", "The sums count the calculated bands' states within 1.2 eV of the band edges, with BoltzTraP2's limit on the Fermi function's argument (fd._FD_XMAX) set to 60. For the second set, our script finds the mean squared velocity at each energy in bins of 0.005 meV, on up to eight randomly shifted k-meshes.", "BoltzTraP2 interpolated the bands from 351 k-points that symmetry leaves distinct, and misses further points near the edges by about 1 meV. The crystal's lattice planes lie up to 9.1 Å apart, so each k-point near a band edge was put on a line of 12 across the zone, at right angles to those planes. As a check, the sums were repeated with lines of half as many, and with a Fourier series that is smoother from one line to the next, each time with other random shifts. That changes the given tables of Seebeck coefficients and conductivities by 3% or less, with a coefficient's size taken as at least 86 μV/K and at most 500."]}, "run_times": {"this_property": ["r²SCAN+SOC single point with band energies, 4 runs (22 atoms, 36 k-points): from 18 s (bands at 8 k-points) to 44 s (bands at 49 k-points) on 16 vCPUs (Intel Xeon), summing to 2.1 min.", "Gaussian-process model of a hybrid's correction to the bands, 3 runs: 1 s each on 4 vCPUs (AMD EPYC), summing to 3 s.", "HSE06+SOC single point with band energies, 3 runs (22 atoms, 18 k-points, light settings): from 83 s (bands at 9 k-points) to 2.3 min (bands at 12 k-points) on 32 vCPUs (Intel Xeon), summing to 5.4 min.", "r²SCAN+SOC single point with band energies, 3 runs (22 atoms, 36 k-points): from 36 s (bands at 87 k-points) to 7.0 min (bands at 86 k-points) on 16 vCPUs (Intel Xeon), summing to 9.4 min.", "BoltzTraP2, band interpolation and Boltzmann transport, 3 runs (22 atoms, 15 bands): from 26 s to 29 s (both of those: 351 irreducible k-points) on 4 vCPUs (AMD EPYC), summing to 82 s.", "BoltzTraP2, band interpolation and search for valleys (22 atoms, 15 bands, 97 irreducible k-points): 2 s on 4 vCPUs (AMD EPYC).", "Together these used 6.0 vCPU-hours."]}}